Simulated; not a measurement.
{"formula": "Au4InGeSb2", "space_group": "Fmmm", "property": "Mössbauer parameters", "of": {"nucleus": "197Au"}, "method": {"name": "r²SCAN", "program": "dft", "known_error": "Those of linear gold(I) were 11 to 38% too small, and those of square-planar gold(III) up to 1.9 mm/s off, most of all where the measured one is near zero."}, "notes": ["Spin–orbit coupling is left out, which can move the gradients at and beside Au, In and Sb. In our tests it moved some heavy elements' by next to nothing, and Bi's in Bi₂Se₃ by over half.", "The line was fitted to shifts from −1.47 to +2.45 mm/s, so one outside that range may be further off."], "values": {"sites": {"Au1": {"isomer_shift_mm_per_s": null, "quadrupole_splitting_mm_per_s": -0.68, "Vzz_1e21_V_per_m2": -6.36, "asymmetry": 0.07, "Vzz_axis": "along c (towards a neighbouring Sb)"}, "Au2": {"isomer_shift_mm_per_s": null, "quadrupole_splitting_mm_per_s": 1.4, "Vzz_1e21_V_per_m2": 13.2, "asymmetry": 0.06, "Vzz_axis": "along c (along its bonds to Ge and In)"}}}, "structure": {"cell": {"a": 7.92, "b": 7.968, "c": 11.278}, "sites": [["Au", "8e", 0.25, 0.25, 0], ["Au", "8i", 0, 0, 0.2588], ["In", "4a", 0, 0, 0], ["Ge", "4b", 0, 0, 0.5], ["Sb", "8f", 0.25, 0.25, 0.25]], "relaxed_in": "r²SCAN", "starting_structure": "a calculated one from the Alexandria database"}, "ground_state": {"method": "r²SCAN", "program": "dft", "energy_above_hull_meV_per_atom": 91, "magnetic_order": "none"}, "notes_on_the_results": {"notes": ["The parameters are for atoms at rest. Velocities are for the γ ray of 77.3 keV. The splitting has the sign of eQVzz, for the ground level's tabulated quadrupole moment Q of +547 mb (Stone, IAEA, INDC(NDS)-0833, 2021). A site's number counts its element's sites in the structure's order.", "At Au1 the isomer shift comes out as +4.64 mm/s.", "At Au2 the isomer shift comes out as +4.44 mm/s.", "By Löwdin's projections in the DFT code, Au1's d orbitals hold 9.61 electrons, and dxy + dx²−y² − (dxz + dyz)/2 − dz² is +0.02, with z along the axis of Vzz; Au2's d orbitals hold 9.60 electrons, and dxy + dx²−y² − (dxz + dyz)/2 − dz² is −0.02, with z along the axis of Vzz. These counts move charge from anions to cations, so they compare only between sites with like neighbours, and to about 0.03 electron. A positive imbalance makes Vzz more positive, but uneven p orbitals, which aren't counted, often outweigh it.", "The isomer shift is against a source in Pt, from the density at the nucleus by a straight line that is fitted to the measured shifts of 12 sites. It misses those by nearly a fifth of their range, so the shift isn't given as a value.", "The remaining notes are on the crystal's structure and ground state.", "The crystal's structure is within 0.1 Å of space group I4/mmm."]}, "run_times": {"this_property": ["r²SCAN single point with electric field gradients (8 atoms, 2,304 k-points): 2.9 min on 4 vCPUs (Intel Xeon).", "r²SCAN single point with electric field gradients on a coarser k-mesh as a check (8 atoms, 1,024 k-points): 37 s on 4 vCPUs (Intel Xeon).", "r²SCAN single point (8 atoms, 576 k-points): 31 s on 4 vCPUs (AMD EPYC).", "Together these used 16 vCPU-minutes."]}}